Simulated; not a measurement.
{"formula": "BaBiGaO4", "space_group": "P2_1/m", "property": "refractive index and optical absorption", "method": {"name": "r²SCAN by independent particles, moved to HSE06's gap, without excitons, local fields, phonons or spin–orbit coupling", "program": "dft", "known_error": "In our tests on 54 crystals with direct gaps over 1.2 eV, it missed the refractive index measured below the gap by 3% on average, while Abbe numbers were about a quarter too high, and absorption near the edge was often only half the measured."}, "notes": ["If p, d or f levels of Bi form a band edge, spin–orbit coupling mixes them, which can brighten a weak or forbidden transition, though not one that parity forbids, and can shrink the spread between polarisations.", "Coordinates of k are in the reciprocal axes of the conventional cell.", "The remaining notes are on the crystal's structure and ground state.", "With spin–orbit coupling a gap in r²SCAN is usually too narrow, so it needn't be nearer the real one than the gap without."], "caution": "Some of these results are doubtful; see the notes after them.", "values": {"refractive_index_at_long_wavelengths": 1.93, "electronic_permittivity": 3.74, "refractive_index_at_589_nm": 1.98, "refractive_index_at_589_nm_by_polarisation": {"along b": 1.96, "at 32° from a": 1.98, "at 57° from c": 2.01}, "birefringence_at_long_wavelengths": 0.048, "birefringence_at_589_nm": 0.054, "abbe_number": 25, "onset_of_direct_absorption_at_1_per_μm_eV": 4.15, "onset_above_band_gap_eV": 0.03, "onset_of_direct_absorption_at_10_per_μm_eV": 4.78, "direct_absorption_at_589_nm_per_μm": 0, "efficiency_of_an_ideal_solar_cell_0.5_μm_thick_by_direct_absorption_percent": 0.0}, "structure": {"cell": {"a": 6.38, "b": 5.848, "c": 7.489, "beta": 115.08}, "sites": [["Ba", "2e", 0.2052, 0.25, 0.4677], ["Bi", "2e", 0.3069, 0.25, 0.0352], ["Ga", "2e", 0.78, 0.25, 0.7963], ["O", "2e", 0.9565, 0.25, 0.6596], ["O", "2e", 0.9906, 0.25, 0.061], ["O", "4f", 0.4229, 0.5044, 0.2578]], "relaxed_in": "r²SCAN", "starting_structure": "a calculated one from the Alexandria database"}, "ground_state": {"method": "r²SCAN", "program": "dft", "energy_above_hull_meV_per_atom": 70, "magnetic_order": "none"}, "notes_on_the_results": {"notes": ["Every transition is moved up by 0.78 eV, which makes the least direct gap 4.15 eV, as in HSE06. The band gap in HSE06 is 4.12 eV, and without phonons nothing is absorbed between the two.", "The transition across r²SCAN's least direct gap, at a point near k = (0.5, 0.34, −0.46), is weak: its Kane energy 2|p|²/m is 0.32 eV, as a mean over polarisations. The first transition at that point whose mean Kane energy is 1 eV or more lies 2.20 eV higher.", "Some polarisation reaches 1 per μm at 4.15 eV, and at 4.66 eV all of them do, a spread of 0.51 eV. The first polarisation lies at 11° from a and the last at 8° from c, 68° apart.", "Up to 11 eV, the mean ε₂, smoothed by 0.1 eV, has a peak of 4.7 at 7.7 eV.", "Spin–orbit coupling, which is left out, narrows the least direct gap by 0.14 eV, and may move the onsets by as much.", "The onsets share the error of HSE06's gap. In our tests on crystals other than halides to which it gave 4 to 6 eV, HSE06 missed 14 measured band gaps by 0.4 eV on average, nearly always too narrow, and 28 edges of absorption by as much, either way.", "The remaining notes are on the crystal's structure and ground state.", "Without spin–orbit coupling, a wide gap in r²SCAN of an oxide of Bi is typically within about 10% of the measured edge of absorption."]}, "run_times": {"this_property": ["HSE06 single point with band energies (14 atoms, 24 k-points, bands at 7 k-points): 15 s on 16 vCPUs (AMD EPYC).", "r²SCAN single point with independent-particle optics (14 atoms, 72 k-points, 36-point k-mesh for the optics, 123 bands, k·p interpolation between the k-points): 33 s on 4 vCPUs (AMD EPYC).", "r²SCAN single point with independent-particle optics (14 atoms, 72 k-points, 1 k-point for the optics, 35 empty bands): 17 s on 4 vCPUs (AMD EPYC).", "Together these used 7.3 vCPU-minutes."]}}